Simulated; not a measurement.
{"material": "amorphous Ti₇₉Ta₂₁ oxide", "nominal_atomic_percent": {"O": 67.79, "Ta": 6.76, "Ti": 25.44}, "how_its_cells_were_made": "The learned potential PET-MAD-S 1.6 cooled 6 melts of about 99 atoms (starting temperature 2800 to 3300 K) at 61 to 73 K/ps, with its pressure corrected to DFT's, to 45% of their starting temperature, and then to 300 K in a few ps. VASP, in r²SCAN+rVV10 without spin, then relaxed each glass's atoms and volume at 0 K. Springs kept the hot anions from pairing. So fast a quench leaves more disorder than a real glass has, and the composition may really crystallise or unmix.", "cell": "Number 4 of 6. One cell's values scatter about the glass's.", "atoms_in_the_cell": {"O": 65, "Ta": 6, "Ti": 25}, "structure": {"method": "A learned potential's quench, last relaxed in r²SCAN+rVV10 by our DFT code.", "cubic_cell_side_angstrom": 10.449, "positions_angstrom": {"O": [[4.31, 4.32, 5.71], [5.48, 3.33, 0.48], [7.04, 7.92, 5.82], [4.18, 1.17, 0.89], [3.87, 9.44, 5.53], [7.28, 1.9, 8.58], [9.58, 4.31, 4.42], [4.81, 6.56, 4.6], [0.4, 7.42, 5.15], [5.79, 9.36, 0.28], [0.42, 1.4, 3.57], [3.27, 4.39, 0.27], [0.85, 6.8, 8.83], [0.49, 4.46, 9.92], [2.62, 3.7, 8.28], [5.51, 1.68, 6.05], [8.57, 7.04, 3.97], [0.25, 8.12, 2.49], [10.0, 1.87, 0.44], [9.28, 0.03, 9.35], [9.1, 6.32, 6.44], [2.97, 8.96, 0.02], [6.87, 7.91, 8.68], [5.39, 2.93, 3.34], [3.21, 6.35, 8.92], [2.22, 5.57, 6.26], [9.94, 8.35, 7.25], [2.65, 3.44, 4.16], [3.6, 1.02, 4.0], [0.35, 1.61, 8.15], [9.57, 5.49, 1.77], [6.65, 5.54, 10.21], [3.76, 9.15, 2.35], [4.42, 1.15, 8.77], [7.69, 4.53, 7.86], [1.24, 5.39, 3.64], [3.02, 1.61, 6.4], [4.8, 6.89, 0.68], [0.7, 3.38, 1.99], [8.21, 3.38, 10.43], [1.22, 9.67, 8.86], [9.34, 9.5, 4.41], [6.07, 10.08, 7.06], [2.65, 7.39, 3.89], [8.12, 2.56, 6.0], [7.04, 5.14, 5.16], [5.92, 0.39, 2.95], [6.21, 8.53, 3.32], [1.09, 10.21, 6.14], [0.82, 2.49, 5.62], [5.0, 3.92, 8.51], [2.21, 1.78, 10.03], [7.62, 7.95, 1.19], [4.11, 9.13, 8.26], [6.98, 1.08, 0.86], [4.99, 6.54, 7.21], [8.73, 10.24, 1.91], [1.05, 10.08, 1.25], [1.92, 6.83, 0.99], [0.0, 4.47, 7.15], [8.61, 10.41, 6.67], [2.11, 7.93, 6.96], [3.85, 5.14, 2.63], [6.39, 5.62, 2.48], [1.69, 9.74, 3.8]], "Ta": [[8.46, 4.44, 6.09], [6.56, 6.66, 3.99], [0.72, 3.46, 3.82], [3.19, 5.48, 4.32], [0.54, 6.46, 6.98], [10.28, 10.11, 2.92]], "Ti": [[0.8, 0.71, 10.1], [4.3, 10.18, 10.11], [5.86, 8.16, 7.28], [3.94, 5.1, 7.44], [7.0, 9.59, 1.83], [4.33, 0.37, 7.06], [2.13, 8.5, 1.78], [5.02, 5.2, 1.23], [5.56, 1.91, 1.8], [8.33, 1.43, 10.12], [8.89, 8.19, 5.66], [2.42, 8.18, 8.75], [6.8, 3.99, 9.27], [2.02, 8.49, 5.17], [1.15, 3.0, 7.38], [10.15, 6.48, 3.16], [1.96, 5.61, 10.12], [3.75, 2.87, 9.74], [4.4, 2.59, 4.82], [9.88, 3.93, 0.76], [4.61, 9.75, 3.76], [7.26, 1.21, 6.87], [1.86, 0.94, 5.0], [10.17, 10.16, 7.63], [6.45, 7.39, 10.41]]}}, "density": {"method": "The volume that VASP's r²SCAN+rVV10 gave after the learned potential's quench.", "known_error": "It was 4% from the measured density (root mean square) in 45 oxide glasses and dense films.", "g_per_cm3": 4.84}, "thermal_conductivity": {"method": "Calculated by the harmonic theory of Allen and Feldman, in r²SCAN+rVV10 without spin, by our plane-wave PAW DFT code. That relaxed the cell's atoms again at its volume, to 0.003 eV/Å, and found its force constants by perturbation theory, at 500 eV and Γ. They were interpolated to 4×4×4 wavevectors, with the long-ranged forces of the Born charges. A mode's diffusivity sums its couplings to the others by the heat flux, and we gave that sum's delta function a Gaussian's standard deviation of 1.3 meV, which is four spacings of the lower half of the modes. The modes have Bose–Einstein statistics, and the structure is frozen at every temperature. Anharmonicity, the long free paths of sound waves, any electrons' heat and a film's interfaces are left out.", "known_error": "It usually reads low, and it failed its check on films. For about 55 bulk oxide glasses at room temperature, it gave a median 0.8 of the measured value, and 0.65 to 1.1 for eight in ten. About a quarter of those were measured as diffusivities, which we multiplied by our own heat capacities. For 19 oxide and nitride films the median was 0.8 too, but that range was 0.5 to 1.6, and it predicted the changes between one laboratory's films no better than assuming none. In–Zn and In–Ga–Zn oxides read 0.45 to 0.75, and no oxide of Hf or Zr could be checked. Other temperatures are nearly unchecked, and the cold values can be much lower still, as Si₃N₄'s was at 100 K.", "cautions": ["Some of these results are doubtful; see the notes after them."], "at_300_k_w_per_m_k": 1.05, "along_x_y_and_z_at_300_k_w_per_m_k": [0.975, 1.14, 1.03], "by_temperature_w_per_m_k": {"100 K": 0.459, "150 K": 0.68, "200 K": 0.843, "250 K": 0.961, "300 K": 1.05, "400 K": 1.15, "500 K": 1.22, "600 K": 1.25}, "notes_on_the_results": {"cautions": ["In this cell, some interpolated modes away from Γ are imaginary, and are left out."]}}, "dielectric_response": {"method": "Perturbation theory in r²SCAN+rVV10 by our DFT code, on a shifted 2×2×2 mesh, with the ions' part from the harmonic modes at Γ. One soft mode can dominate that part in a cell.", "known_error": "These weren't themselves checked against measurements. In 356 oxide cells both constants were a median 2% above those of a method in VASP, whose static constant erred by about 25% against measured oxides. That one was 1.6 to 1.8 times too high for five of nine films with much La or Zr, and only 0.4 to 0.6 of the four highest measured constants, those of Nb₂O₅, SrTa₂O₆, LaLuO₃ and a bismuth borate.", "electronic_dielectric_constant": 5.38, "static_dielectric_constant": 32.2, "mean_born_charges_e": {"O": -2.68, "Ta": 6.76, "Ti": 5.35}}, "run_times": ["r²SCAN+rVV10 relaxation, perturbation theory with a field and Allen–Feldman sums in our DFT code (96 atoms): 455 s on 16 vCPUs (AMD EPYC)."]}